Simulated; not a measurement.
{"formula": "CaNi2Sn2", "space_group": "C2/m", "property": "electric field gradients and quadrupole couplings", "method": {"name": "r²SCAN", "program": "our DFT code", "known_error": "In our tests on 74 crystals, 83 quadrupole couplings of various elements lay typically 10% from the measured ones, and within 25% four times in five, though small ones can be far off."}, "notes": ["The gradients are for atoms at rest. Vzz is the tensor's principal value of largest size. A coupling is the size of eQVzz/h, for the isotope's tabulated quadrupole moment Q (Stone, IAEA, INDC(NDS)-0833, 2021).", "Spin–orbit coupling is left out, which can move the gradients at and beside Sn. In our tests it moved some heavy elements' by next to nothing, and Bi's in Bi₂Se₃ by over half.", "The gradient at Ni is less sure than the known error says. In our repeats of gradients over 0.3 × 10²¹ V/m² that passed our other checks, our DFT code's and VASP's sizes differed by over a quarter at 17 of 48 sites of Ni and 12 of 44 of Ir, against 4% of all others."], "caution": "Some of these results are doubtful; see the notes after them.", "structure": {"cell": {"a": 10.608, "b": 4.232, "c": 4.704, "beta": 107.03}, "sites": [["Ca", "2a", 0, 0, 0], ["Ni", "4i", 0.2556, 0, 0.8513], ["Sn", "4i", 0.3512, 0, 0.4096]], "relaxed_in": "r²SCAN", "starting_structure": "a calculated one, made by putting other elements into a structure from the Materials Project or the Crystallography Open Database and relaxing it with the learned potential PET-OMat"}, "values": {"sites": {"Ca": {"Vzz_1e21_V_per_m2": -3.23, "asymmetry": 0.7, "Vzz_axis": "along a (towards a neighbouring Ni)", "isotope": "43Ca", "quadrupole_coupling_size_MHz": 3.19, "highest_NQR_line_MHz": 0.647}, "Ni": {"Vzz_1e21_V_per_m2": -2.04, "asymmetry": 0.46, "isotope": "61Ni", "quadrupole_coupling_size_MHz": 7.99, "highest_NQR_line_MHz": 4.13}, "Sn": {"Vzz_1e21_V_per_m2": 17.9, "asymmetry": 0.56}}}, "ground_state": {"method": "r²SCAN", "program": "our DFT code", "energy_above_hull_meV_per_atom": 22, "magnetic_order": "none"}, "notes_on_the_results": {"notes": ["At Ni and Sn, a coarser mesh of k-points may change the gradient by up to a quarter, or by 0.04 × 10²¹ V/m² where it is small."]}, "run_times": {"this_property": ["Our DFT code, r²SCAN single point with electric field gradients, 2 runs (5 atoms): 14 s (1,890 k-points) and 24 s (4,320 k-points) on 16 vCPUs (AMD EPYC)."]}}